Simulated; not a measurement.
{"formula": "C11H10AgN3O3", "space_group": "P2/c", "property": "band gap", "method": {"name": "HSE06, without phonons or spin–orbit coupling, but for the values that name the coupling", "program": "dft", "known_error": "In our tests on 80 compounds of Cu or Ag, HSE06 missed the measured gap by 0.35 eV on average, and was usually too narrow."}, "notes": ["HSE06's band edges were sought on its k-mesh, at points where the ground state's bands lie at or near their edges, and where its own levels pointed to a narrower gap. So a place that symmetry doesn't fix is usually taken from those bands, and is only rough.", "Coordinates of k are in the reciprocal axes of the conventional cell."], "structure": {"cell": {"a": 5.392, "b": 8.118, "c": 12.445, "beta": 93.45}, "sites": [["Ag", "2e", 0, 0.2559, 0.25], ["C", "2f", 0.5, 0.4887, 0.25], ["C", "4g", 0.2827, 0.3022, 0.9815], ["C", "4g", 0.2847, 0.3949, 0.0753], ["C", "4g", 0.3177, 0.2002, 0.4589], ["C", "4g", 0.4868, 0.2041, 0.9637], ["C", "4g", 0.4886, 0.3867, 0.1492], ["O", "2e", 0, 0.7324, 0.25], ["O", "4g", 0.0829, 0.0356, 0.6724], ["N", "2e", 0, 0.8869, 0.25], ["N", "4g", 0.3163, 0.2888, 0.3678], ["H", "4g", 0.1272, 0.3066, 0.9221], ["H", "4g", 0.1339, 0.4779, 0.0913], ["H", "4g", 0.1564, 0.1236, 0.4692], ["H", "4g", 0.3359, 0.4318, 0.7488], ["H", "4g", 0.4987, 0.1313, 0.8912]], "relaxed_in": "r²SCAN+rVV10", "starting_structure": "a measured one from the Crystallography Open Database"}, "values": {"band_gap_eV": 3.97, "gap_type": "indirect", "valence_top_at": "near k = (0.22, 0.5, 0.21)", "conduction_bottom_at": "near k = (0.04, 0.5, −0.37)", "least_direct_gap_eV": 4.01, "least_direct_gap_at": "near k = (0, 0.5, 0.25)", "band_gap_with_spin_orbit_eV": 3.95}, "ground_state": {"method": "r²SCAN+rVV10", "program": "dft", "energy_above_hull_meV_per_atom": 367, "band_gap_eV": 2.85, "magnetic_order": "none"}, "notes_on_the_results": {"notes": ["At their nearest, the two edges' k-points lie 0.29 Å⁻¹ apart.", "The gap with spin–orbit coupling is HSE06's, less the 0.02 eV that the coupling takes from the gap in r²SCAN on this structure.", "The remaining notes are on the crystal's structure and ground state.", "Its volume ends 6% smaller than in the measured structure from which it began. The calculation leaves out thermal and zero-point expansion."]}, "run_times": {"this_property": ["HSE06 single point with band energies (56 atoms, 24 k-points, bands at 7 k-points): 53 s on 32 vCPUs (AMD EPYC).", "r²SCAN single point, 2 runs (56 atoms): 8 s (24 k-points) and 18 s (72 k-points) on 16 vCPUs (AMD EPYC).", "r²SCAN single point with band energies, 3 runs (56 atoms, 24 k-points): from 11 s (bands at 34 k-points) to 25 s (bands at 52 k-points) on 16 vCPUs (AMD EPYC), summing to 47 s.", "r²SCAN+SOC single point with band energies (56 atoms, 24 k-points, with a search for the band edges over many further k-points): 30 s on 16 vCPUs (AMD EPYC).", "Together these used 56 vCPU-minutes.", "Of these, the runs added for a study of the band edges with spin–orbit coupling (methods run: r²SCAN, r²SCAN+SOC) used 27 vCPU-minutes.", "A calculation may also rest on runs that weren't added for it."]}}